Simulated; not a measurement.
{"material": "amorphous HfTiO₄", "nominal_atomic_percent": {"Hf": 16.67, "O": 66.67, "Ti": 16.67}, "how_its_cells_were_made": "The learned potential PET-MAD-S 1.6 cooled 6 melts of about 102 atoms (starting temperature 3600 to 4200 K) at 78 to 270 K/ps, with its pressure corrected to DFT's, to 45% of their starting temperature, and then to 300 K in a few ps. VASP, in r²SCAN+rVV10 without spin, then relaxed each glass's atoms and volume at 0 K. Springs kept the hot anions from pairing. So fast a quench leaves more disorder than a real glass has, and the composition may really crystallise or unmix.", "cell": "Number 3 of 6. One cell's values scatter about the glass's.", "atoms_in_the_cell": {"Hf": 17, "O": 68, "Ti": 17}, "structure": {"method": "A learned potential's quench, last relaxed in r²SCAN+rVV10 by our DFT code.", "cubic_cell_side_angstrom": 10.516, "positions_angstrom": {"Hf": [[5.82, 6.77, 3.98], [3.24, 1.05, 5.59], [8.63, 3.36, 6.71], [6.12, 9.88, 4.93], [5.27, 8.98, 8.28], [4.81, 5.91, 9.99], [1.53, 1.34, 9.52], [8.27, 2.03, 10.39], [10.49, 7.46, 1.62], [3.43, 8.85, 3.83], [0.8, 3.31, 4.95], [0.29, 9.04, 4.99], [3.11, 3.75, 7.78], [8.99, 6.23, 4.33], [8.15, 7.84, 7.15], [0.28, 0.36, 1.84], [7.63, 5.69, 1.36]], "O": [[8.93, 3.45, 8.84], [10.02, 9.35, 0.79], [2.89, 5.33, 9.33], [5.0, 4.52, 8.37], [3.87, 9.43, 1.79], [10.49, 2.87, 3.07], [4.78, 8.27, 5.28], [6.14, 4.48, 0.38], [10.41, 4.36, 6.8], [3.45, 1.98, 9.12], [4.4, 0.15, 4.19], [8.49, 3.73, 1.01], [1.53, 8.96, 2.22], [9.97, 7.93, 3.5], [6.79, 9.39, 6.87], [6.3, 4.86, 2.92], [0.48, 5.37, 4.67], [1.48, 6.16, 2.16], [2.52, 4.17, 3.92], [6.61, 3.55, 6.67], [9.8, 7.17, 6.0], [3.8, 5.42, 1.16], [10.38, 0.15, 3.78], [0.36, 6.28, 8.32], [8.11, 4.51, 4.99], [4.12, 8.02, 10.17], [5.4, 5.25, 5.35], [9.35, 9.61, 6.25], [1.5, 8.05, 7.11], [1.34, 3.32, 8.82], [4.35, 2.63, 6.55], [1.93, 2.44, 6.36], [5.7, 8.67, 3.08], [0.26, 0.89, 8.01], [4.79, 3.03, 3.53], [9.61, 8.69, 8.58], [5.09, 10.23, 9.98], [2.47, 5.21, 6.54], [4.26, 2.51, 1.18], [9.56, 2.26, 5.29], [2.13, 9.94, 5.21], [4.63, 0.14, 7.04], [10.46, 1.97, 0.25], [7.16, 9.49, 1.02], [6.28, 2.01, 8.97], [1.83, 3.6, 1.34], [7.28, 2.62, 3.28], [3.84, 6.82, 3.33], [6.36, 1.49, 5.33], [6.07, 6.98, 0.82], [2.26, 1.71, 3.77], [9.56, 5.49, 2.38], [7.6, 6.88, 2.97], [6.54, 1.76, 0.89], [1.82, 7.5, 4.74], [7.79, 10.29, 3.98], [5.17, 6.98, 7.95], [2.06, 0.54, 0.81], [1.46, 7.49, 0.02], [8.86, 1.1, 1.85], [7.69, 5.88, 7.64], [1.91, 9.69, 9.29], [8.81, 7.14, 0.42], [8.5, 0.21, 9.55], [7.08, 8.36, 9.04], [8.02, 1.47, 7.27], [7.31, 7.27, 5.37], [0.18, 5.04, 0.07]], "Ti": [[2.56, 9.09, 0.53], [3.07, 2.87, 2.68], [2.16, 5.28, 0.52], [5.98, 5.46, 7.12], [0.98, 6.26, 6.49], [5.91, 3.23, 1.9], [2.26, 5.99, 3.76], [5.52, 8.74, 1.14], [8.34, 8.94, 10.34], [5.91, 1.73, 7.11], [0.86, 8.15, 8.77], [5.0, 1.51, 10.18], [9.21, 0.18, 7.75], [8.65, 1.28, 3.68], [10.47, 4.49, 8.83], [6.32, 3.54, 4.65], [10.27, 3.83, 1.58]]}}, "density": {"method": "The volume that VASP's r²SCAN+rVV10 gave after the learned potential's quench.", "known_error": "It was 4% from the measured density (root mean square) in 45 oxide glasses and dense films.", "g_per_cm3": 7.05}, "thermal_conductivity": {"method": "Calculated by the harmonic theory of Allen and Feldman, in r²SCAN+rVV10 without spin, by our plane-wave PAW DFT code. That relaxed the cell's atoms again at its volume, to 0.003 eV/Å, and found its force constants by perturbation theory, at 500 eV and Γ. They were interpolated to 4×4×4 wavevectors, with the long-ranged forces of the Born charges. A mode's diffusivity sums its couplings to the others by the heat flux, and we gave that sum's delta function a Gaussian's standard deviation of 1.2 meV, which is four spacings of the lower half of the modes. The modes have Bose–Einstein statistics, and the structure is frozen at every temperature. Anharmonicity, the long free paths of sound waves, any electrons' heat and a film's interfaces are left out.", "known_error": "It usually reads low, and it failed its check on films. For about 55 bulk oxide glasses at room temperature, it gave a median 0.8 of the measured value, and 0.65 to 1.1 for eight in ten. About a quarter of those were measured as diffusivities, which we multiplied by our own heat capacities. For 19 oxide and nitride films the median was 0.8 too, but that range was 0.5 to 1.6, and it predicted the changes between one laboratory's films no better than assuming none. In–Zn and In–Ga–Zn oxides read 0.45 to 0.75, and no oxide of Hf or Zr could be checked. Other temperatures are nearly unchecked, and the cold values can be much lower still, as Si₃N₄'s was at 100 K.", "at_300_k_w_per_m_k": 0.869, "along_x_y_and_z_at_300_k_w_per_m_k": [0.872, 0.831, 0.906], "by_temperature_w_per_m_k": {"100 K": 0.374, "150 K": 0.553, "200 K": 0.692, "250 K": 0.795, "300 K": 0.869, "400 K": 0.963, "500 K": 1.02, "600 K": 1.05}}, "dielectric_response": {"method": "Perturbation theory in r²SCAN+rVV10 by our DFT code, on a shifted 2×2×2 mesh, with the ions' part from the harmonic modes at Γ. One soft mode can dominate that part in a cell.", "known_error": "These weren't themselves checked against measurements. In 356 oxide cells both constants were a median 2% above those of a method in VASP, whose static constant erred by about 25% against measured oxides. That one was 1.6 to 1.8 times too high for five of nine films with much La or Zr, and only 0.4 to 0.6 of the four highest measured constants, those of Nb₂O₅, SrTa₂O₆, LaLuO₃ and a bismuth borate.", "electronic_dielectric_constant": 5.08, "static_dielectric_constant": 24.4, "mean_born_charges_e": {"Hf": 5.19, "O": -2.54, "Ti": 4.97}}, "notes_on_the_results": {"remarks": ["1 of the 6 melts showed Bragg peaks at first, and ended amorphous only when cooled again, faster."]}, "run_times": ["r²SCAN+rVV10 relaxation, perturbation theory with a field and Allen–Feldman sums in our DFT code (102 atoms): 725 s on 16 vCPUs (AMD EPYC)."]}